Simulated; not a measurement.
{"formula": "TiFeCuSn", "space_group": "F-43m", "property": "magnetic ground state among collinear orders", "method": {"name": "r²SCAN", "program": "dft", "known_error": "On metals of V to Ni other than oxides and halides in our tests, it told rightly whether a magnet has a net moment or is an antiferromagnet in 82 of 96, made strong magnets' net moments 14% too large on average, and gave moments to 13 of 22 that have no magnetic order. Its competing phases and elements may have used any of our builds. Put on one zero, their energies agreed within 0.13 meV per atom in nine of ten, but about one magnetic run in fifty ended in another state."}, "notes": ["The moments are spins alone, and a site's is that within a sphere whose radius is about 0.4 of its atom's shortest bond.", "The values with spin–orbit coupling rest on a further run, with no atom moved and the spins started along c. All the others leave it out.", "r²SCAN puts the magnetic metals Cr, Fe and Co too low in energy beside many of their compounds, so one that has been made can seem unstable, most of all where that element is among its competing phases.", "Plain r²SCAN's moments in the antiferromagnetic metals that we tested were about right where the measured ones are large, but 1 to 2 μB too high where those are about 2 μB or less. Plain r²SCAN also gives moments, small or large, to many metals that have no magnetic order."], "caution": "Some of these results are doubtful; see the notes after them.", "structure": {"cell": {"a": 6.185}, "sites": [["Ti", "4a", 0, 0, 0], ["Fe", "4c", 0.25, 0.25, 0.25], ["Cu", "4d", 0.75, 0.75, 0.75], ["Sn", "4b", 0.5, 0.5, 0.5]], "relaxed_in": "r²SCAN", "starting_structure": "a calculated one from the Open Quantum Materials Database"}, "values": {"magnetic_order": "antiferromagnetic", "kind_of_order_is_decided_in_this_method": true, "net_moment_μB_per_formula_unit": 0.0, "site_moments_μB": {"Fe": [2.14, -2.14]}, "with_spin_orbit": {"sizes_of_spin_moments_μB": {"Fe": 2.14}}, "without_it_on_the_same_k_points": {"sizes_of_spin_moments_μB": {"Fe": 2.14}}, "list_of_orders": [{"order": "spins opposed in 2/3 of the Fe–Fe pairs at 4.39 Å and 1/3 at 6.20 Å", "energy_meV_per_magnetic_atom": -4.3}, {"order": "parallel spins on Fe with Ti opposed", "energy_meV_per_magnetic_atom": 0}, {"order": "the ground state's order (spins opposed in 2/3 of the Fe–Fe pairs at 4.39 Å and none at 6.20 Å)", "energy_meV_per_magnetic_atom": 0.2}, {"order": "spins opposed in half of the Fe–Fe pairs at 4.39 Å and all at 6.20 Å", "energy_meV_per_magnetic_atom": 2.8}]}, "ground_state": {"method": "r²SCAN", "program": "dft", "energy_above_hull_meV_per_atom": 63}, "notes_on_the_results": {"notes": ["By their coarse meshes of k-points, the list's energies can be several meV off.", "Spins are opposed in 2/3 of the Fe–Fe pairs at 4.37 Å and in none at 6.18 Å. The spins form alternating (100) layers, 3.1 Å apart.", "This is the lowest state found from nine collinear starts. The list's distances and energies, per Fe, are from rougher runs with fewer k-points, on the structure relaxed from parallel spins. With the two compared states relaxed and with the full k-points, this state lies 8.6 meV per Fe below the state whose large Fe spins are parallel. The order that is lowest in the list ends 2.6 meV per Fe above this one. The list leaves out the state without moments, which lies at +657.", "By our own fit to the orders' energies, the couplings compete. So a non-collinear order, which this search leaves out, may be lower."]}}